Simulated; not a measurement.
{"formula": "La3IrNSe", "space_group": "P2_1/m", "property": "relaxed structure and formation energy", "method": {"name": "r²SCAN+rVV10", "program": "our DFT code"}, "notes": ["A learned potential took the relaxation's first steps, and DFT finished it. No distortion of lower symmetry was looked for, except any that an order of spins or orbitals brings, so the crystal may be unstable against one.", "The values with spin–orbit coupling rest on a further run, with no atom moved. All the others leave it out. In our tests on six compounds, our DFT code and VASP differed by 0.01 eV per atom on average in the coupling's effect on the formation energy.", "The hull is built from a list of measured and predicted phases of these elements, in the same method. Most of those were relaxed by a learned potential and then loosely by DFT, which in a few left the potential's cell as it was.", "In our tests the cohesive energies of 22 transition metals missed by 0.4 eV per atom on average, and a compound carries its elements' errors in proportion.", "The states at the Fermi level are averaged over about 0.1 eV.", "A label such as La1 counts that element's sites, in the structure's order.", "The formation energy is relative to double hcp La, fcc Ir, N₂ molecules and trigonal Se.", "Our list of phases has no other structure of this formula, so none was compared."], "values": {"formation_energy_eV_per_atom": -1.421, "energy_above_hull_meV_per_atom": 123, "cohesive_energy_eV_per_atom": 6.05, "band_gap_eV": 0.0, "states_at_fermi_level_per_eV_per_atom": 0.47, "unenhanced_sommerfeld_coefficient_mJ_per_K2_per_mol_of_atoms": 1.11, "density_g_per_cm3": 6.97, "volume_Å3_per_atom": 27.86, "magnetic_order": "none", "formation_energy_with_spin_orbit_eV_per_atom": -1.399, "band_gap_with_spin_orbit_eV": 0.0, "states_at_fermi_level_with_spin_orbit_per_eV_per_atom": 0.47, "dimensions_of_bonding": 3, "is_polar": false, "nearest_neighbours_Å": {"La–N": 2.26, "La–Ir": 2.78, "La–Se": 3.16}, "neighbours": {"La1": "3 Ir (1 at 2.78 and 2 at 2.88 Å) and 2 Se at 3.16 Å", "La2": "3 N (1 at 2.33 and 2 at 2.40 Å), 1 Ir at 3.26 Å, 2 Se at 3.47 Å and 5 La (2 at 3.64, 1 at 3.80 and 2 at 3.86 Å)", "La3": "1 N at 2.26 Å, 2 Ir at 2.90 Å, 3 Se (2 at 3.22 and 1 at 3.36 Å) and 3 La (1 at 3.80 and 2 at 3.86 Å)", "Ir": "6 La (5 at 2.78 to 2.90 and 1 at 3.26 Å)", "N": "4 La (1 at 2.26, 1 at 2.33 and 2 at 2.40 Å) [NLa₄ tetrahedron, angles 101 to 118°]", "Se": "7 La at 3.16 to 3.47 Å"}, "lowest_mixture_of_other_formulas": [{"formula": "La3N2Se", "space_group": "P-3m1", "share_of_atoms": 0.5, "formation_energy_eV_per_atom": -1.829, "structure_is_from": "OQMD"}, {"formula": "LaIr", "space_group": "P6_3/mmc", "share_of_atoms": 0.25, "formation_energy_eV_per_atom": -0.748, "structure_is_from": "Alexandria"}, {"formula": "La3IrSe2", "space_group": "Fddd", "share_of_atoms": 0.25, "formation_energy_eV_per_atom": -1.77, "structure_is_from": "Alexandria"}], "energy_above_that_mixture_meV_per_atom": 123}, "structure": {"cell": {"a": 8.819, "b": 4.112, "c": 9.366, "beta": 100.17}, "sites": [["La", "2e", 0.0809, 0.25, 0.3558], ["La", "2e", 0.3286, 0.25, 0.9921], ["La", "2e", 0.619, 0.25, 0.3445], ["Ir", "2e", 0.1497, 0.25, 0.6566], ["N", "2e", 0.5873, 0.25, 0.1002], ["Se", "2e", 0.6669, 0.25, 0.7087]], "relaxed_in": "r²SCAN+rVV10", "before_relaxation": {"source": "a calculated one from the Alexandria database", "space_group": "P2_1/m", "cell": {"a": 8.915, "b": 4.137, "c": 9.468, "beta": 100.29}, "sites": [["La", "2e", 0.0827, 0.25, 0.3587], ["La", "2e", 0.3311, 0.25, 0.9909], ["La", "2e", 0.6187, 0.25, 0.3425], ["Ir", "2e", 0.1491, 0.25, 0.6579], ["N", "2e", 0.5859, 0.25, 0.0992], ["Se", "2e", 0.6665, 0.25, 0.707]]}}, "notes_on_the_results": {"notes": ["Through its 2 Se, La1 shares edges with 2 La, and corners with 8 La (La–Se–La 77 to 160°). Through its 3 N and 2 Se, La2 shares a face with 1 La, edges with 5 La, and corners with 8 La (La–N/Se–La 112 to 143°). Through its 1 N and 3 Se, La3 shares a face with 1 La, edges with 3 La, and corners with 12 La (La–N/Se–La 77 to 160°). That count leaves out Ir.", "No lower state came from starting with parallel spins."], "on_the_method": {"known_error": "On compounds with a large volume per atom in our tests, it missed measured formation enthalpies by 0.06 eV per atom and volumes by 1.7% on average. Its competing phases and elements may have used any of our builds. Put on one zero, their energies agreed within 0.13 meV per atom in nine of ten, but about one magnetic run in fifty ended in another state."}}, "run_times": {"relaxation_and_ground_state": ["The learned potential PET-MAD, first guess at the structure, which DFT may not use (12 atoms): 15 s on 4 vCPUs (AMD EPYC).", "Our DFT code, r²SCAN+rVV10 single point (12 atoms, 30 k-points, spin-polarised): 21 s on 4 vCPUs (AMD EPYC).", "Our DFT code, r²SCAN+rVV10 single point, 4 runs (12 atoms): from 6 s (100 k-points, light settings) to 17 s (100 k-points, spin-polarised, light settings) on 16 vCPUs, summing to 50 s.", "Our DFT code, r²SCAN+rVV10 relaxation (12 atoms, 120 k-points, 9 steps): 22 s on 16 vCPUs (AMD EPYC).", "Our DFT code, r²SCAN+rVV10 single point with band energies (12 atoms, 150 k-points, bands at 210 k-points): 27 s on 16 vCPUs (AMD EPYC).", "Our DFT code, r²SCAN+rVV10 single point with density of states (12 atoms, 72 k-points, 576-point k-mesh for the density of states): 9 s on 16 vCPUs (AMD EPYC).", "Our DFT code, r²SCAN+rVV10+SOC single point with density of states (12 atoms, 72 k-points, 576-point k-mesh for the density of states): 63 s on 16 vCPUs (AMD EPYC).", "Together these used 48 vCPU-minutes."]}}